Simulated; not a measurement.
{"formula": "BaRuO3", "space_group": "Pm-3m", "property": "orbital make-up of the electronic states", "method": {"name": "r²SCAN, with Löwdin's projections of the states", "program": "our DFT code", "known_error": "In our tests on 61 crystals, our DFT code and VASP agreed within 0.05 eV on a centre and 1 point on a share nine times in ten, but another choice of orbitals often changes a share by 10 to 60% of itself, and typically moves a centre by 0.1 eV, or by 0.3 for an early metal's d and 0.7 for a metal's p."}, "notes": ["Our DFT code projects the states on free atoms' orbitals, made orthogonal by Löwdin's method, and our own script averages over energy, so counts and shares are approximate.", "A shell's centre is the mean energy of the middle 80% of its filled states, over all its element's atoms, and its marks are the means around their 10% and 90% points. Its count includes its share of the bonds, so a formally empty shell has one too.", "What a shell has below the lowest energy that is counted, as in the 2s bands of N, O and F, is left out, so its count can be short.", "Energies are from the Fermi level, and states are counted down to −12 eV, or −17 for Ba 5p. A shell may have gaps between its marks, so its centre is a mean and needn't be a level. Weight in a distant band can pull a mark far out, and the centre too.", "Densities of states are of both spins, and are converged to about 5%, except beside narrow peaks and in dips. Those at the Fermi level are averaged over about 0.1 eV, so beside a steep edge they take in its tail.", "The rest of the states lies in shells that aren't named, such as most elements' outer s, or in no orbital, as between the atoms. Most metals' empty p shells aren't projected on, so their neighbours' counts and shares take in part of that weight.", "The empty d shell of Ba is projected on for the shares, and not for the counts.", "The d shell of Ba is wide enough to take in part of the neighbours' states, so its weight at the Fermi level can be too high.", "These states are calculated without spin–orbit coupling, which would split Ba 5p.", "The remaining notes are on the crystal's structure and ground state.", "Without a U, r²SCAN can turn an insulating oxide or halide with moments into a metal.", "r²SCAN can give a metal moments that are too large, or that the real one lacks, and can choose the wrong order."], "caution": "The crystal's structure or ground state is in some doubt; see the notes after the results.", "structure": {"cell": {"a": 4.02}, "sites": [["Ba", "1a", 0, 0, 0], ["Ru", "1b", 0.5, 0.5, 0.5], ["O", "3c", 0, 0.5, 0.5]], "relaxed_in": "r²SCAN", "starting_structure": "a calculated one from the Open Quantum Materials Database"}, "values": {"filled_shells": {"Ba 5p": {"electrons_per_atom": 5.9, "centre_eV": -11.95, "lower_mark_eV": -12.3, "upper_mark_eV": -10.0}, "Ru 4d": {"electrons_per_atom": 5.9, "centre_eV": -4.02, "lower_mark_eV": -7.1, "upper_mark_eV": -0.6}, "O 2p": {"electrons_per_atom": 5.0, "centre_eV": -4.14, "lower_mark_eV": -6.8, "upper_mark_eV": -1.7}}, "states_at_the_fermi_level_per_eV_per_atom": 0.24, "mean_states_per_eV_per_atom_in_ranges_from_the_fermi_level": {"−1.5 to 0 eV": 0.4, "−0.3 to 0 eV": 0.23, "0 to 0.3 eV": 0.29, "0 to 1.5 eV": 0.4}, "shares_at_the_fermi_level_percent": {"Ru 4d": 66, "O 2p": 28, "Ba 5d": 2, "the rest": 4}, "states_at_the_fermi_level_per_eV_per_atom_of_its_element": {"Ba 5d": 0.023, "Ru 4d": 0.81, "O 2p": 0.11}}, "ground_state": {"method": "r²SCAN", "program": "our DFT code", "energy_above_hull_meV_per_atom": 32, "magnetic_order": "ferromagnetic"}, "notes_on_the_results": {"notes": ["Within 1.5 eV of the Fermi level the density of states, per eV and atom and averaged over about 0.1 eV, is highest (0.73) at −0.95 eV. It stays above half of that from −1.28 to −0.58 eV. Within 1.5 eV of the Fermi level it is lowest (0.19) at the upper end of that range.", "The remaining notes are on the crystal's structure and ground state.", "The crystal's relaxation began in space group Pnma with 20 atoms in the primitive cell, and ended within 0.03 Å of the higher symmetry of space group Pm-3m.", "The crystal lies 32 meV per atom above another structure of this formula, one from the Materials Project in space group P6_3/mmc.", "The ground state leaves out spin–orbit coupling, which is strong on Ru, and can change or remove the moments, and with them the order and any gap."]}, "run_times": {"this_property": ["Our DFT code, r²SCAN single point with density of states, 2 runs (20 atoms, 180 k-points, 1,152-point k-mesh for the density of states, spin-polarised): 63 to 65 s each on 16 vCPUs (AMD EPYC).", "Of these, the runs added for the analysis of the shells (methods run: r²SCAN) used 17 vCPU-minutes.", "Of these, the runs added for the analysis of the Fermi level (methods run: r²SCAN) used 17 vCPU-minutes.", "A calculation may also rest on runs that weren't added for it."]}}